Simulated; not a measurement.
{"formula": "Sr3Rh7Ga2", "space_group": "R-3m", "property": "Bader charges", "method": {"name": "r²SCAN, with Bader's analysis of the density", "program": "our DFT code", "known_error": "In our tests on over 100 crystals, our DFT code's and VASP's mean charges of an element differed by 0.01 e in the median, and by about 0.3 e at most, in perchlorates, where our DFT code's match a calculation with all the electrons."}, "notes": ["Sites are numbered by element in the order of the structure's list, and are given only where an element's atoms differ by 0.05 e or more.", "A Bader charge is not an oxidation state: in a salt it's usually smaller, and in an alloy it also counts how the atoms share the space.", "Our own script averages the atoms' charges, and gives any maximum of the density on a bond between two like atoms of a non-metal or metalloid to those atoms.", "Electrons between the atoms, as in an electride, count as an atom's unless the density has a maximum there."], "values": {"mean_charges_e": {"Sr": 1.32, "Rh": -0.68, "Ga": 0.41}, "charges_of_unlike_sites_e": {"Sr1": 1.36, "Sr2": 1.29, "Rh1": -0.6, "Rh2": -0.7}, "mean_basin_volumes_Å3": {"Sr": 17.0, "Rh": 20.1, "Ga": 13.2}}, "structure": {"cell": {"a": 5.547, "c": 24.59}, "sites": [["Sr", "3a", 0, 0, 0], ["Sr", "6c", 0, 0, 0.14], ["Rh", "3b", 0, 0, 0.5], ["Rh", "18h", 0.166, 0.834, 0.2538], ["Ga", "6c", 0, 0, 0.3346]], "relaxed_in": "r²SCAN", "starting_structure": "a calculated one from the Alexandria database"}, "ground_state": {"method": "r²SCAN", "program": "our DFT code", "energy_above_hull_meV_per_atom": 0, "magnetic_order": "none"}, "run_times": {"this_property": ["Our DFT code, r²SCAN single point with Bader charges (12 atoms, 450 k-points): 35 s on 4 vCPUs (AMD EPYC)."]}}